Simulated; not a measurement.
{"formula": "Rb2Sb2OF10", "space_group": "P2_1/c", "property": "elastic stiffness", "method": {"name": "r²SCAN, from the stresses under strains of about 1% with the atoms relaxed, at 0 K", "program": "dft", "known_error": "In our tests of r²SCAN on semiconductors and insulators without moments, the bulk modulus was typically 6% from the measured one (167 crystals), and the shear modulus 4%, mostly too high (57)."}, "notes": ["The constants are the independent ones, in Voigt's notation, with x along a and y in the plane of a and b.", "The first three moduli are a polycrystal's, as Hill's means of Reuss's and Voigt's bounds, and they give the sound speeds and the Debye temperature. The hydrostatic bulk modulus is a single crystal's, in the limit of zero pressure. The minimum conductivity is Cahill's estimate of what vibrations alone would carry in the same solid fully disordered, at high temperature, and isn't the crystal's.", "An elastically stable crystal can still have unstable vibrations.", "The values leave out spin–orbit coupling.", "The remaining notes are on the crystal's structure and ground state.", "The gap of a halide in r²SCAN is typically 25 to 35% too narrow, by our tests."], "values": {"bulk_modulus_GPa": 15.5, "shear_modulus_GPa": 8.3, "young_modulus_GPa": 21.1, "poisson_ratio": 0.27, "elastically_stable": true, "elastic_constants_GPa": {"C11": 31.9, "C12": 3.8, "C13": 8.4, "C22": 28.9, "C23": 9.4, "C33": 39.6, "C44": 5.3, "C55": 6.8, "C66": 7.5, "C15": -0.4, "C25": 2.8, "C35": 3.0, "C46": -1.9}, "density_g_per_cm3": 4.09, "hydrostatic_bulk_modulus_GPa": 15.0, "bulk_modulus_bounds_GPa": [15.0, 16.0], "shear_modulus_bounds_GPa": [7.4, 9.2], "universal_anisotropy_index": 1.2, "bulk_over_shear_modulus": 1.86, "young_moduli_along_x_y_z_GPa": [29.8, 25.9, 34.1], "linear_compressibilities_along_x_y_z_per_TPa": [23.9, 28.3, 14.7], "longitudinal_sound_speed_km_per_s": 2.55, "transverse_sound_speed_km_per_s": 1.43, "mean_sound_speed_km_per_s": 1.59, "debye_temperature_K": 184, "minimum_lattice_thermal_conductivity_W_per_m_K": 0.46}, "structure": {"cell": {"a": 7.993, "b": 15.183, "c": 10.815, "beta": 129.81}, "sites": [["Rb", "4e", 0.0393, 0.0438, 0.3334], ["Rb", "4e", 0.286, 0.1822, 0.0398], ["Sb", "4e", 0.1619, 0.7411, 0.9426], ["Sb", "4e", 0.4297, 0.5733, 0.6889], ["O", "4e", 0.1985, 0.6578, 0.5656], ["F", "4e", 0.0144, 0.682, 0.0043], ["F", "4e", 0.1111, 0.2107, 0.2391], ["F", "4e", 0.0987, 0.6416, 0.8115], ["F", "4e", 0.2611, 0.5017, 0.717], ["F", "4e", 0.287, 0.7022, 0.3612], ["F", "4e", 0.3155, 0.5044, 0.5014], ["F", "4e", 0.3413, 0.512, 0.1867], ["F", "4e", 0.381, 0.1333, 0.8319], ["F", "4e", 0.44, 0.1323, 0.6124], ["F", "4e", 0.4296, 0.6888, 0.1145]], "relaxed_in": "r²SCAN", "starting_structure": "a calculated one from the Materials Project"}, "ground_state": {"method": "r²SCAN", "program": "dft", "energy_above_hull_meV_per_atom": 0, "magnetic_order": "none"}, "run_times": {"this_property": ["r²SCAN relaxation in a fixed cell for the elastic constants, 9 runs (60 atoms, 18 k-points): from 47 s (2 steps) to 2.1 min (6 steps) on 16 vCPUs (Intel Xeon), summing to 13 min."]}}